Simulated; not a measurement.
{"formula": "K3AgCu2Br8", "space_group": "P-3m1", "property": "orbital make-up of the electronic states", "method": {"name": "r²SCAN+U+rVV10 (U = 3 eV on Cu), with Löwdin's projections of the states", "program": "our DFT code", "known_error": "In our tests on eleven compounds of Cr to Ni, VASP's U, which acts on other orbitals than our DFT code's, gave the d states 1 to 9 points more of the valence edge, in one made the lowest empty state another band's, and moved the d states' centre up by up to 0.4 eV and the anion's p down by up to 0.6 in the five where those were compared, while another choice of orbitals often changes a share by 10 to 60% of itself."}, "notes": ["Our DFT code projects the states on free atoms' orbitals, made orthogonal by Löwdin's method, and our own script averages over energy, so counts and shares are approximate.", "A shell's centre is the mean energy of the middle 80% of its filled states, over all its element's atoms, and its marks are the means around their 10% and 90% points. Its count includes its share of the bonds, so a formally empty shell has one too.", "Energies are from the Fermi level, and states are counted down to −12 eV, or −17 for K 3p and Br 4p. A shell may have gaps between its marks, so its centre is a mean and needn't be a level. Weight in a distant band can pull a mark far out, and the centre too.", "The U lowers the filled states of the shell that it acts on and raises the empty ones, so these figures depend on its size.", "Densities of states are of both spins, and are converged to about 5%, except beside narrow peaks and in dips. Those at the Fermi level are averaged over about 0.1 eV, so beside a steep edge they take in its tail.", "The empty d shell of K isn't projected on, though those of Ca, Sr and Ba are. So the other atoms' figures take in part of that weight, and can read up to about a fifth higher than they would beside one of those three.", "The rest of the states lies in shells that aren't named, such as most elements' outer s, or in no orbital, as between the atoms. Most metals' empty p shells aren't projected on, so their neighbours' counts and shares take in part of that weight.", "These states are calculated without spin–orbit coupling, which would split Br 4p.", "The remaining notes are on the crystal's structure and ground state.", "r²SCAN+U+rVV10 can choose the wrong magnetic order, or give one to a crystal that really has none."], "caution": "The crystal's structure or ground state is in some doubt; see the notes after the results.", "values": {"filled_shells": {"K 3p": {"electrons_per_atom": 6.0, "centre_eV": -13.01, "lower_mark_eV": -13.2, "upper_mark_eV": -12.9}, "Ag 4d": {"electrons_per_atom": 9.7, "centre_eV": -3.74, "lower_mark_eV": -5.0, "upper_mark_eV": -1.9}, "Cu 3d": {"electrons_per_atom": 9.7, "centre_eV": -2.56, "lower_mark_eV": -3.8, "upper_mark_eV": -0.8}, "Br 4p": {"electrons_per_atom": 5.6, "centre_eV": -2.2, "lower_mark_eV": -4.4, "upper_mark_eV": -0.8}}, "states_at_the_fermi_level_per_eV_per_atom": 0.3, "mean_states_per_eV_per_atom_in_ranges_from_the_fermi_level": {"−1.5 to 0 eV": 0.99, "−0.3 to 0 eV": 0.27, "0 to 0.3 eV": 0.47, "0 to 1.5 eV": 0.095}, "shares_at_the_fermi_level_percent": {"Br 4p": 63, "Cu 3d": 24, "Ag 4d": 11, "the rest": 2}, "states_at_the_fermi_level_per_eV_per_atom_of_its_element": {"Ag 4d": 0.44, "Cu 3d": 0.51, "Br 4p": 0.33}}, "structure": {"cell": {"a": 7.244, "c": 9.288}, "sites": [["K", "1a", 0, 0, 0], ["K", "2d", "1/3", "2/3", 0.3943], ["Ag", "1b", 0, 0, 0.5], ["Cu", "2d", "1/3", "2/3", 0.8141], ["Br", "2d", "1/3", "2/3", 0.0598], ["Br", "6i", 0.1668, 0.8332, 0.6814]], "relaxed_in": "r²SCAN+U+rVV10 (U = 3 eV on Cu)", "starting_structure": "a calculated one from the Alexandria database"}, "ground_state": {"method": "r²SCAN+U+rVV10", "program": "our DFT code", "energy_above_hull_meV_per_atom": 67, "magnetic_order": "antiferromagnetic", "kind_of_order_is_decided_in_this_method": false}, "notes_on_the_results": {"notes": ["Within 1.5 eV of the Fermi level the density of states, per eV and atom and averaged over about 0.1 eV, is highest (1.63) at −1.25 eV. It stays above half of that from −2.23 to −0.58 eV, which reaches beyond those 1.5 eV. Within 1.5 eV of the Fermi level it is lowest (0.000) at the upper end of that range.", "The remaining notes are on the crystal's structure and ground state.", "The magnetic order is undecided, since the lowest states are too close to rank with confidence.", "The ground state's Fermi level lies about 0.2 eV below a gap of about 3.0 eV, with 2 holes between them for every 14 atoms.", "The crystal comes out as a metal with its U, which suits insulators: a U favours moments, and an order of charges or orbitals that would open a gap can be missed."]}, "run_times": {"this_property": ["Our DFT code, r²SCAN+U+rVV10 single point with density of states (14 atoms, 144 k-points, 847-point k-mesh for the density of states, spin-polarised): 4.3 min on 16 vCPUs (Intel Xeon)."]}}